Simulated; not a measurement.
{"material": "amorphous Hf₀.₆Be₀.₄O₁.₆ on GaN", "family": "amorphous insulators on GaN and silicon carbide", "design": {"channel": "GaN", "host": "Hf", "guest": "Be", "share": 0.4, "nitrogen": 0}, "what": "one cell of amorphous Hf₀.₆Be₀.₄O₁.₆", "formula": "Be17Hf26O69", "method": "Quenched from the melt with the learned potential PET-MAD, which also gave the vibrations, and relaxed with its cell in r²SCAN (our DFT code). The gap with vibrations is from one snapshot, so its difference from the gap at rest is noisy. A gap is at Γ. It passes over one filled level for every 20 anions, and up to as many empty ones that are spread over fewer than ten atoms. The optical permittivity is from r²SCAN in VASP.", "check_against_measurements": {"summary": "Barriers for holes were compared with 18 photoemission values from three groups, mostly of simple oxides on GaN. A change of insulator within one group's values was 0.63 eV off, against 1.03 eV for predicting no change, but among the metal oxides alone it was hardly better than predicting no change. Barriers for electrons failed the same check (1.6 eV off, no better than no change), and oxynitrides, the interface's own dipole and the other properties are unchecked.", "properties": {"barrier for holes": {"bar": "missed, with an error in a change of 0.63 eV, where 0.5 was allowed and predicting no change gives 1.03", "least_change_taken_as_resolved": "0.65 eV"}}, "failed": {"barrier for electrons": "an error in a change of 1.63 eV, against a bar of 0.50 and 1.60 for predicting no change"}}, "known_limit": "Against 12 measured cases on GaN and SiC, ten of this method's conduction edges were within about 0.8 eV, as often high as low. MgO's was about 3 eV too low, and that of an oxide of Al and Ti 1.5 eV too high. So a change in the barrier for electrons between insulators was no better than predicting none.", "caveats": ["By our own rule, a cell is partly crystallised if its cations' strongest Bragg peak is over half a perfect crystal's. Glassy ones have 0.15 to 0.4 of it, and some lie between.", "The hybrid's gaps of these glasses can miss those of real films by about 2 eV either way. Silica's is 9.9 eV against a measured 8.9 (Afanas'ev and Stesmans, 2000), and MgO's barriers on GaN are 2.3 eV for holes and 0.1 for electrons, against a measured 1.2 and 2.8 (Supardan and colleagues, 2019)."], "quench_ps": 14.1, "partly_crystallised": false, "density_g_cm3": 7.494, "optical_permittivity_zz": 3.767, "gap_ev": {"r2scan": 4.427, "hse06": 5.547, "dielectric_dependent_pbe0": 6.463, "dielectric_dependent_pbe0_with_vibrations": 6.232}, "cations": {"Be": {"anions_around": 3.824, "median_bond_angstrom": 1.626}, "Hf": {"anions_around": 6.385, "median_bond_angstrom": 2.106}}, "largest_force_left_ev_angstrom": 0.019, "structure_from_learned_potential": {"lattice_angstrom": [[10.961, 0.0, 0.0], [0.0, 10.961, 0.0], [0.0, 0.0, 10.961]], "sites_fractional": [["O", 0.0643, 0.0953, 0.8147], ["O", 0.9882, 0.9849, 0.3154], ["O", 0.4773, 0.597, 0.1119], ["Hf", 0.7992, 0.3546, 0.3561], ["O", 0.2853, 0.1521, 0.9473], ["Hf", 0.843, 0.3616, 0.6722], ["Hf", 0.28, 0.212, 0.1287], ["O", 0.7568, 0.9372, 0.1407], ["Hf", 0.8225, 0.9048, 0.3061], ["Hf", 0.1537, 0.4996, 0.7296], ["O", 0.5291, 0.4846, 0.5624], ["O", 0.4034, 0.2376, 0.2583], ["O", 0.5016, 0.8863, 0.0898], ["O", 0.1318, 0.8937, 0.1512], ["O", 0.9167, 0.2498, 0.5026], ["Hf", 0.2536, 0.7752, 0.7801], ["Be", 0.0634, 0.9488, 0.8427], ["Hf", 0.5402, 0.2999, 0.5905], ["O", 0.2736, 0.3875, 0.6542], ["Hf", 0.6264, 0.0346, 0.0466], ["O", 0.276, 0.6791, 0.3261], ["Be", 0.4155, 0.5235, 0.8485], ["Be", 0.1408, 0.806, 0.0387], ["Hf", 0.0369, 0.1589, 0.3876], ["O", 0.3891, 0.7823, 0.9167], ["O", 0.3385, 0.0313, 0.1331], ["O", 0.0121, 0.7083, 0.433], ["O", 0.2403, 0.745, 0.595], ["Be", 0.2566, 0.2818, 0.5475], ["O", 0.8486, 0.1796, 0.7302], ["O", 0.9122, 0.9219, 0.8782], ["O", 0.6829, 0.847, 0.9252], ["Be", 0.0554, 0.0097, 0.1756], ["O", 0.4275, 0.9143, 0.334], ["O", 0.1246, 0.1522, 0.2112], ["O", 0.4147, 0.3847, 0.8794], ["Hf", 0.0721, 0.8446, 0.5501], ["O", 0.4966, 0.8901, 0.5553], ["Be", 0.1215, 0.0713, 0.6801], ["O", 0.8898, 0.877, 0.6111], ["O", 0.8079, 0.4543, 0.1733], ["Be", 0.4069, 0.3388, 0.354], ["O", 0.1437, 0.2949, 0.4518], ["O", 0.699, 0.9837, 0.7008], ["O", 0.9433, 0.4594, 0.4091], ["Hf", 0.8149, 0.5022, 0.9984], ["Hf", 0.5104, 0.016, 0.7037], ["Be", 0.9894, 0.5798, 0.3593], ["Be", 0.4404, 0.9634, 0.2033], ["O", 0.5427, 0.5976, 0.8514], ["O", 0.1857, 0.8822, 0.4129], ["O", 0.7148, 0.6558, 0.0719], ["Hf", 0.1108, 0.767, 0.278], ["O", 0.6354, 0.3063, 0.2564], ["Be", 0.9942, 0.6554, 0.8936], ["Hf", 0.3142, 0.5573, 0.1881], ["O", 0.4705, 0.2025, 0.7449], ["O", 0.6459, 0.3689, 0.7462], ["O", 0.798, 0.5356, 0.6573], ["O", 0.907, 0.7747, 0.2164], ["O", 0.5185, 0.0268, 0.8944], ["O", 0.0605, 0.5886, 0.2354], ["O", 0.9941, 0.273, 0.0212], ["O", 0.4455, 0.4735, 0.3151], ["Hf", 0.3558, 0.7902, 0.4517], ["Be", 0.0707, 0.6063, 0.0915], ["O", 0.3907, 0.2934, 0.4841], ["O", 0.0853, 0.6682, 0.7845], ["O", 0.3532, 0.9409, 0.7562], ["O", 0.6793, 0.8406, 0.407], ["O", 0.9155, 0.2342, 0.2669], ["Hf", 0.2832, 0.258, 0.7968], ["O", 0.5235, 0.2004, 0.0611], ["Be", 0.0208, 0.3841, 0.9372], ["O", 0.572, 0.0638, 0.2344], ["Hf", 0.8421, 0.801, 0.0366], ["O", 0.7289, 0.154, 0.9489], ["O", 0.8804, 0.3865, 0.859], ["Hf", 0.6293, 0.5622, 0.6892], ["O", 0.3085, 0.5926, 0.7918], ["O", 0.208, 0.6753, 0.0891], ["O", 0.0077, 0.5221, 0.9905], ["Hf", 0.5466, 0.7266, 0.9923], ["Hf", 0.9156, 0.1397, 0.9155], ["O", 0.6729, 0.5214, 0.3603], ["O", 0.1429, 0.3729, 0.8564], ["Be", 0.0252, 0.373, 0.4969], ["O", 0.1783, 0.8859, 0.9244], ["Hf", 0.3547, 0.9658, 0.9608], ["O", 0.6476, 0.4199, 0.0035], ["O", 0.8469, 0.6731, 0.8762], ["O", 0.552, 0.1168, 0.5462], ["O", 0.6586, 0.7404, 0.6499], ["O", 0.2298, 0.1625, 0.6492], ["Hf", 0.8445, 0.064, 0.5914], ["Be", 0.5379, 0.5444, 0.4259], ["Hf", 0.574, 0.2871, 0.9056], ["Be", 0.5993, 0.7752, 0.517], ["O", 0.0335, 0.0481, 0.5509], ["Be", 0.5381, 0.2092, 0.2094], ["O", 0.2595, 0.3971, 0.1327], ["Hf", 0.5766, 0.9978, 0.4122], ["O", 0.0146, 0.7368, 0.0141], ["O", 0.0188, 0.4223, 0.6319], ["O", 0.504, 0.682, 0.4567], ["Hf", 0.6162, 0.4813, 0.1949], ["Be", 0.9856, 0.1992, 0.1422], ["O", 0.7094, 0.3173, 0.5215], ["O", 0.1203, 0.9092, 0.7126], ["Hf", 0.7854, 0.8282, 0.7578], ["O", 0.7664, 0.0539, 0.4256], ["O", 0.9601, 0.0624, 0.08]]}, "structure_after_r2scan": {"lattice_angstrom": [[10.937, -0.053, -0.007], [-0.053, 10.887, 0.076], [-0.007, 0.076, 10.976]], "sites_fractional": [["O", 0.0598, 0.0974, 0.8148], ["O", 0.9865, 0.9791, 0.3128], ["O", 0.4723, 0.5976, 0.112], ["Hf", 0.8003, 0.3523, 0.3493], ["O", 0.2867, 0.1551, 0.9451], ["Hf", 0.8434, 0.3605, 0.6664], ["Hf", 0.2757, 0.2134, 0.1259], ["O", 0.757, 0.9327, 0.1445], ["Hf", 0.8216, 0.8952, 0.3092], ["Hf", 0.1566, 0.5059, 0.719], ["O", 0.5326, 0.4855, 0.5623], ["O", 0.4018, 0.2392, 0.2535], ["O", 0.5008, 0.8883, 0.091], ["O", 0.1278, 0.8957, 0.1483], ["O", 0.9169, 0.2482, 0.4989], ["Hf", 0.2528, 0.7778, 0.7837], ["Be", 0.0588, 0.9495, 0.8449], ["Hf", 0.5408, 0.2998, 0.5881], ["O", 0.2761, 0.3903, 0.6479], ["Hf", 0.6307, 0.0345, 0.0486], ["O", 0.2745, 0.6861, 0.326], ["Be", 0.415, 0.5248, 0.8501], ["Be", 0.1409, 0.806, 0.0388], ["Hf", 0.037, 0.155, 0.387], ["O", 0.3898, 0.7849, 0.9168], ["O", 0.3375, 0.0329, 0.1333], ["O", 0.0081, 0.7084, 0.4335], ["O", 0.2348, 0.7411, 0.5978], ["Be", 0.256, 0.2815, 0.5446], ["O", 0.8465, 0.1794, 0.7264], ["O", 0.9143, 0.9081, 0.8765], ["O", 0.6834, 0.845, 0.9279], ["Be", 0.0504, 0.011, 0.1713], ["O", 0.4246, 0.9186, 0.3362], ["O", 0.1239, 0.1477, 0.2128], ["O", 0.4158, 0.3844, 0.8757], ["Hf", 0.0699, 0.8419, 0.5542], ["O", 0.4955, 0.8904, 0.5573], ["Be", 0.1192, 0.0696, 0.6805], ["O", 0.8882, 0.8723, 0.613], ["O", 0.8102, 0.453, 0.1727], ["Be", 0.4051, 0.3381, 0.3511], ["O", 0.1434, 0.2943, 0.4485], ["O", 0.6997, 0.9783, 0.7033], ["O", 0.9424, 0.4595, 0.4065], ["Hf", 0.8164, 0.4955, 0.9965], ["Hf", 0.512, 0.0162, 0.7052], ["Be", 0.9895, 0.5811, 0.3571], ["Be", 0.4412, 0.9672, 0.2046], ["O", 0.5423, 0.5987, 0.8536], ["O", 0.1831, 0.8866, 0.4175], ["O", 0.7101, 0.6497, 0.0771], ["Hf", 0.1093, 0.7741, 0.2815], ["O", 0.6338, 0.3091, 0.2552], ["Be", 0.9943, 0.6518, 0.8975], ["Hf", 0.3092, 0.5591, 0.192], ["O", 0.4676, 0.202, 0.7412], ["O", 0.6484, 0.364, 0.7443], ["O", 0.8021, 0.5371, 0.6729], ["O", 0.9051, 0.7677, 0.2176], ["O", 0.5221, 0.0297, 0.8941], ["O", 0.0669, 0.5909, 0.2369], ["O", 0.0165, 0.2791, 0.0282], ["O", 0.4416, 0.4753, 0.3172], ["Hf", 0.3529, 0.7928, 0.4543], ["Be", 0.0736, 0.6093, 0.0916], ["O", 0.3916, 0.2882, 0.4811], ["O", 0.082, 0.668, 0.7856], ["O", 0.3531, 0.9429, 0.7556], ["O", 0.6751, 0.8381, 0.4101], ["O", 0.9162, 0.2318, 0.265], ["Hf", 0.2819, 0.2601, 0.7923], ["O", 0.5256, 0.1986, 0.0607], ["Be", 0.0359, 0.3896, 0.9422], ["O", 0.5723, 0.0644, 0.2351], ["Hf", 0.8419, 0.7975, 0.0387], ["O", 0.7319, 0.1554, 0.9489], ["O", 0.8867, 0.3669, 0.8654], ["Hf", 0.6299, 0.5593, 0.694], ["O", 0.3094, 0.5945, 0.7914], ["O", 0.2118, 0.6774, 0.0842], ["O", 0.011, 0.5227, 0.9904], ["Hf", 0.5447, 0.7269, 0.9939], ["Hf", 0.9182, 0.1639, 0.9134], ["O", 0.6702, 0.5289, 0.3566], ["O", 0.1468, 0.3802, 0.8498], ["Be", 0.0235, 0.3695, 0.4932], ["O", 0.1784, 0.8883, 0.9251], ["Hf", 0.3559, 0.9687, 0.9627], ["O", 0.6484, 0.417, 0.0001], ["O", 0.8442, 0.6638, 0.8845], ["O", 0.5634, 0.1173, 0.548], ["O", 0.6561, 0.7368, 0.6499], ["O", 0.2263, 0.1632, 0.6469], ["Hf", 0.8418, 0.0604, 0.5917], ["Be", 0.5358, 0.5469, 0.425], ["Hf", 0.5732, 0.2837, 0.9039], ["Be", 0.5939, 0.7738, 0.5201], ["O", 0.0302, 0.0458, 0.5506], ["Be", 0.5371, 0.2105, 0.2075], ["O", 0.2561, 0.3985, 0.1341], ["Hf", 0.5778, 0.9981, 0.4129], ["O", 0.0147, 0.7353, 0.0164], ["O", 0.0196, 0.421, 0.6273], ["O", 0.498, 0.6826, 0.4569], ["Hf", 0.6165, 0.4895, 0.1933], ["Be", 0.9904, 0.1999, 0.1432], ["O", 0.7122, 0.3229, 0.5196], ["O", 0.1197, 0.9125, 0.714], ["Hf", 0.786, 0.8231, 0.7608], ["O", 0.7692, 0.0499, 0.4238], ["O", 0.9573, 0.0688, 0.075]]}, "run_times": ["r²SCAN and HSE06 on the channel's crystal in our DFT code (4 atoms): 11 s on 16 vCPUs (Intel Xeon).", "melt, quench and vibrations of the glass with PET-MAD, 6 runs (112 atoms): 1,056 to 1,323 s each on 4 vCPUs (Intel Xeon).", "r²SCAN relaxation of the glass in our DFT code, 6 runs (112 atoms): 329 to 565 s each on 16 vCPUs (Intel Xeon).", "levels of the glass in our DFT code, once with HSE06 and twice with dielectric-dependent PBE0, 6 runs (112 atoms): 555 to 1,049 s each on 16 vCPUs (Intel Xeon).", "melt and quench of the insulator on the channel with PET-MAD, 10 runs (294 atoms): 587 to 2,249 s each on 16 vCPUs (AMD EPYC, Intel Xeon).", "r²SCAN relaxation of the stack in our DFT code, 10 runs (384 atoms): 339 to 1,021 s each on 16 vCPUs (Intel Xeon)."]}